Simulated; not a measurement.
{"formula": "HoPSe2S2", "space_group": "P-1", "property": "effective masses", "method": {"name": "r²SCAN+rVV10 without spin–orbit coupling or phonons, as the bare bands' conductivity masses, averaged over each edge's carriers at 300 K", "program": "Our DFT code and BoltzTraP2 26.3.1", "known_error": "We have no test with 4f electrons in the core, and in our tests against HSE06 with spin–orbit coupling, r²SCAN's mean masses were 8% off for the electrons of 12 semiconductors and 13% off for the holes of nine, which were mostly too light."}, "notes": ["A carrier's mass is the harmonic mean over directions.", "The distance to the next band is the least at one k-point, among the states within 0.1 eV of the edge.", "Real 4f levels, which are left out, can lie within the gap, and then take the place of a band edge.", "Coordinates of k are in the reciprocal axes of the conventional cell.", "The remaining notes are on the crystal's structure and ground state.", "Ho is calculated as trivalent, with its 4f electrons held in the core, so their moment and levels are left out. Its PAW file is pslibrary's, regenerated with an added f projector that was set by agreement with VASP.", "The gap in r²SCAN+rVV10 is typically 20 to 30% too narrow, by our tests."], "structure": {"cell": {"a": 6.476, "b": 6.717, "c": 6.843, "alpha": 85.88, "beta": 87.26, "gamma": 84.72}, "sites": [["Ho", "2i", 0.2055, 0.2057, 0.0651], ["P", "2i", 0.3046, 0.763, 0.7964], ["Se", "2i", 0.1071, 0.5205, 0.7469], ["Se", "2i", 0.3794, 0.7656, 0.1107], ["S", "2i", 0.0998, 0.0132, 0.7421], ["S", "2i", 0.4364, 0.2472, 0.3761]], "relaxed_in": "r²SCAN+rVV10", "starting_structure": "a calculated one from the Open Quantum Materials Database"}, "values": {"electron_mass_mₑ": 0.93, "electron_masses_by_direction_mₑ": {"at 15° from [110]": 0.65, "at 20° from [1−1−1]": 0.82, "at 22° from c": 2.1}, "electron_mass_within_layers_mₑ": 0.76, "electron_density_of_states_mass_mₑ": 1.5, "effective_density_of_conduction_states_at_300_K_per_cm3": 4.6e+19, "conduction_bottom_at": "near k = (0.1, 0, 0.33)", "distance_to_the_next_conduction_band_eV": 0.36, "hole_mass_mₑ": 1.6, "hole_masses_by_direction_mₑ": {"at 15° from [1−1−1]": 1.0, "at 13° from [11−1]": 1.5, "at 17° from [101]": 3.5}, "hole_mass_within_layers_mₑ": 1.6, "hole_density_of_states_mass_mₑ": 2.6, "effective_density_of_valence_states_at_300_K_per_cm3": 1e+20, "valence_top_at": "zone-boundary point k = (0.5, 0, 0)", "distance_to_the_next_valence_band_eV": 0.14}, "ground_state": {"method": "r²SCAN+rVV10", "program": "our DFT code", "energy_above_hull_meV_per_atom": 0, "magnetic_order_without_4f_moments": "none"}, "run_times": {"this_property": ["Our DFT code, r²SCAN+rVV10 single point with band energies, 5 runs (12 atoms, 36 k-points): from 14 s (bands at 265 k-points) to 29 s (bands at 320 k-points) on 16 vCPUs (Intel Xeon), summing to 99 s.", "Our DFT code, r²SCAN+rVV10 single point with band energies (12 atoms, 36 k-points, bands at 2 k-points): 19 s on 4 vCPUs (Intel Xeon).", "BoltzTraP2, band interpolation and Boltzmann transport (12 atoms, 5 bands, 603 irreducible k-points): 11 s on 4 vCPUs (AMD EPYC).", "Together these used 28 vCPU-minutes."]}}